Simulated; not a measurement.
{"formula": "Au2CuAl", "space_group": "C2/m", "property": "relaxed structure and formation energy", "method": {"name": "r²SCAN", "program": "our DFT code", "known_error": "On alloys and other crystals with few anions or none in our tests, it missed measured formation enthalpies by 0.05 eV per atom and volumes by 1.5% on average. Its competing phases and elements may have used any of our builds. Put on one zero, their energies agreed within 0.13 meV per atom in nine of ten, but about one magnetic run in fifty ended in another state."}, "notes": ["A learned potential took the relaxation's first steps, and DFT finished it. No distortion of lower symmetry was looked for, except any that an order of spins or orbitals brings, so the crystal may be unstable against one.", "The values with spin–orbit coupling rest on a further run, with no atom moved. All the others leave it out. In our tests on six compounds, our DFT code and VASP differed by 0.01 eV per atom on average in the coupling's effect on the formation energy.", "The hull is built from a list of measured and predicted phases of these elements, in the same method. Most of those were relaxed by a learned potential and then loosely by DFT, which in a few left the potential's cell as it was.", "In our tests the cohesive energies of 22 transition metals missed by 0.4 eV per atom on average, and a compound carries its elements' errors in proportion.", "The states at the Fermi level are averaged over about 0.1 eV.", "The formation energy is relative to fcc Au, fcc Cu and fcc Al."], "structure": {"cell": {"a": 9.139, "b": 5.869, "c": 4.542, "beta": 96.8}, "sites": [["Au", "8j", 0.1096, 0.2498, 0.2799], ["Cu", "4i", 0.3569, 0, 0.2118], ["Al", "4i", 0.1436, 0, 0.782]], "relaxed_in": "r²SCAN", "before_relaxation": {"source": "a calculated one from the Alexandria database", "space_group": "C2/m", "cell": {"a": 9.204, "b": 5.884, "c": 4.66, "beta": 96.88}, "sites": [["Au", "8j", 0.11, 0.2491, 0.2813], ["Cu", "4i", 0.3575, 0, 0.2116], ["Al", "4i", 0.1448, 0, 0.786]]}}, "values": {"formation_energy_eV_per_atom": -0.253, "energy_above_hull_meV_per_atom": 9, "cohesive_energy_eV_per_atom": 3.84, "band_gap_eV": 0.0, "states_at_fermi_level_per_eV_per_atom": 0.25, "unenhanced_sommerfeld_coefficient_mJ_per_K2_per_mol_of_atoms": 0.59, "density_g_per_cm3": 13.3, "volume_Å3_per_atom": 15.12, "magnetic_order": "none", "formation_energy_with_spin_orbit_eV_per_atom": -0.27, "band_gap_with_spin_orbit_eV": 0.0, "states_at_fermi_level_with_spin_orbit_per_eV_per_atom": 0.26, "dimensions_of_bonding": 3, "is_polar": false, "nearest_neighbours_Å": {"Cu–Al": 2.59, "Au–Al": 2.7}, "neighbours": {"Au": "4 Al (1 at 2.70, 2 at 2.73 and 1 at 2.74 Å), 4 Cu (3 at 2.72 and 1 at 2.74 Å) and 5 Au at 2.93 to 3.06 Å", "Cu": "3 Al (1 at 2.59 and 2 at 2.93 Å) and 8 Au (6 at 2.72 and 2 at 2.74 Å)", "Al": "3 Cu (1 at 2.59 and 2 at 2.93 Å) and 8 Au (2 at 2.70, 4 at 2.73 and 2 at 2.74 Å)"}, "shortest_distances_of_other_pairs_Å": {"Cu–Cu": 3.43, "Al–Al": 3.44}, "lowest_mixture_of_other_formulas": [{"formula": "CuAu4Al2", "space_group": "R-3m", "share_of_atoms": 0.636, "formation_energy_eV_per_atom": -0.293, "structure_is_from": "Alexandria"}, {"formula": "Cu3Au4Al", "space_group": "I4/mmm", "share_of_atoms": 0.182, "formation_energy_eV_per_atom": -0.16, "structure_is_from": "Alexandria"}, {"formula": "Cu2AuAl", "space_group": "Pmmn", "share_of_atoms": 0.182, "formation_energy_eV_per_atom": -0.245, "structure_is_by_analogy": true}], "energy_above_that_mixture_meV_per_atom": 7}, "notes_on_the_results": {"notes": ["The crystal lies 9 meV per atom above another structure of this formula, one from the Materials Project in space group Fm-3m. That structure has a formation energy of −0.262 eV per atom and 15.1 Å³ per atom, and is listed with 4 atoms in its primitive cell. On its own mesh of k-points, that structure's gap is zero in r²SCAN.", "No lower state came from starting with parallel spins."]}, "run_times": {"relaxation_and_ground_state": ["The learned potential PET-MAD, first guess at the structure, which DFT may not use (8 atoms): 8 s on 4 vCPUs (AMD EPYC).", "Our DFT code, r²SCAN single point, 4 runs (8 atoms): from 7 s (72 k-points, spin-polarised) to 22 s (288 k-points, spin-polarised, light settings) on 4 vCPUs, summing to 55 s.", "Our DFT code, r²SCAN single point (8 atoms, 768 k-points): 5 s on 16 vCPUs (AMD EPYC).", "Our DFT code, r²SCAN relaxation, 2 runs (8 atoms, 6 steps): 17 s (320 k-points) and 20 s (768 k-points) on 16 vCPUs (Intel Xeon).", "Our DFT code, r²SCAN single point with band energies (8 atoms, 392 k-points, bands at 476 k-points): 17 s on 16 vCPUs (Intel Xeon).", "Our DFT code, r²SCAN single point with density of states (8 atoms, 189 k-points, 1,512-point k-mesh for the density of states): 20 s on 16 vCPUs (Intel Xeon).", "Our DFT code, r²SCAN+SOC single point with density of states (8 atoms, 189 k-points, 1,512-point k-mesh for the density of states): 41 s on 16 vCPUs (Intel Xeon).", "Together these used 36 vCPU-minutes."]}}